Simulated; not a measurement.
{"formula": "Ti2RhZn", "space_group": "P4/mmm", "property": "electric field gradients and quadrupole couplings", "method": {"name": "r²SCAN", "program": "dft", "known_error": "In our tests on 74 crystals, 83 quadrupole couplings of various elements lay typically 10% from the measured ones, and within 25% four times in five, though small ones can be far off."}, "notes": ["The gradients are for atoms at rest. Vzz is the tensor's principal value of largest size. A coupling is the size of eQVzz/h, for the isotope's tabulated quadrupole moment Q (Stone, IAEA, INDC(NDS)-0833, 2021)."], "caution": "Some of these results are doubtful; see the notes after them.", "values": {"sites": {"Ti": {"Vzz_1e21_V_per_m2": -2.6, "asymmetry": 0.36, "isotope": "49Ti", "quadrupole_coupling_size_MHz": 15.5, "highest_NQR_line_MHz": 3.29}, "Rh": {"Vzz_1e21_V_per_m2": 5.28, "asymmetry": 0.0}, "Zn": {"Vzz_1e21_V_per_m2": -0.68, "asymmetry": 0.0, "Vzz_axis": "along c", "isotope": "67Zn", "quadrupole_coupling_size_MHz": 2.0, "highest_NQR_line_MHz": 0.599}}}, "structure": {"cell": {"a": 4.34, "c": 3.184}, "sites": [["Ti", "2e", 0, 0.5, 0.5], ["Rh", "1a", 0, 0, 0], ["Zn", "1c", 0.5, 0.5, 0]], "relaxed_in": "r²SCAN", "starting_structure": "a calculated one from the Alexandria database"}, "ground_state": {"method": "r²SCAN", "program": "dft", "energy_above_hull_meV_per_atom": 89, "magnetic_order": "none"}, "notes_on_the_results": {"notes": ["At Ti and Rh, a coarser mesh of k-points may change the gradient by up to a quarter, or by 0.04 × 10²¹ V/m² where it is small."]}, "run_times": {"this_property": ["r²SCAN single point with electric field gradients (4 atoms, 16,200 k-points): 22 s on 16 vCPUs (Intel Xeon).", "r²SCAN single point with electric field gradients (4 atoms, 6,656 k-points): 16 s on 4 vCPUs (AMD EPYC).", "Together these used 6.9 vCPU-minutes."]}}